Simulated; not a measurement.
{"material": "amorphous Mg₂Sc₂O₅ on monolayer WS₂", "family": "amorphous insulators on monolayer channels", "design": {"channel": "WS2", "host": "Mg", "guest": "Sc", "share": 0.5, "nitrogen": 0}, "what": "one periodic stack of amorphous Mg₂Sc₂O₅ and monolayer WS₂, with two interfaces", "formula": "Mg28Sc28W12H8O74S24", "method": "A stack is periodic, with one perfect trigonal prismatic sheet of 12 formula units between the two faces of a film of the insulator. The film was melted and quenched alone by the learned potential PET-MAD, with every mass set to 25 u, and four hydrogens on each face, which extra anions balance (two H₂O in an oxide). Restraints kept it within 21 Å, the anions apart, and each hydrogen on an anion near its face. That potential, with D3's dispersion, laid the sheet on the film and set the stack's height. Then r²SCAN+rVV10 relaxed its atoms for up to about eight steps at Γ, and r²SCAN at one other k-point lined up the sheet and the film's middle by the potentials at their atoms. The insulator's edges are medians over 6 cells of the glass alone, which PET-MAD quenched and r²SCAN relaxed. They are from PBE0 with 1/ε∞ of exact exchange, in one snapshot of PET-MAD's zero-point and 300 K vibrations. The sheet is cut from the 2H crystal, as r²SCAN+rVV10 relaxes that. Its edges are the free sheet's in HSE06, each moved as spin–orbit coupling moves r²SCAN's. The code is our DFT code, but for the crystal, the spin–orbit shifts and the glass's ε∞, which are VASP's.", "check_against_measurements": {"summary": "This method failed its check, against 20 barriers for holes by photoemission on MoS₂ and WS₂ of one or more layers. A change of insulator was 1.31 eV off (root mean square), where 0.5 was allowed and predicting no change gives 1.28. The values were 1.0 eV off, and the worst, one each of TiO₂ and ZnO, 2.5 eV. Three changes of channel on silica were 0.95 eV off, against 0.57. Six conduction edges by internal photoemission were from 0.4 eV too low to 1.4 eV too high. These figures are from before hydrogen was tethered to the anions in the melt. The channel's gap, which the barrier for electrons subtracts, is unchecked, as are the density, the permittivity and the bonds.", "properties": {}}, "caveats": ["The barriers rest on the dipoles of the film's faces, which the potential and the assumed amount of hydrogen set, and the standard errors leave that out. The potential feels no long-range field, and nothing keeps a film unpolarised. So a stack's barriers are for the film's middle, between faces whose own can differ by 2 eV. An insulator that is grown on a sheet may meet it quite differently, and its screening of the sheet's gap isn't included.", "A stack has a gap if r²SCAN gives it over 0.3 eV at its one k-point. The others are averaged in, and the mean is unsound if they are the majority.", "By our own rule, a cell is partly crystallised if its cations' strongest Bragg peak is over half a perfect crystal's. Glassy ones have 0.15 to 0.4 of it, and some lie between.", "The hybrid's gaps of these glasses can miss those of real films by about 2 eV either way. Silica's is 9.9 eV against a measured 8.9 (Afanas'ev and Stesmans, 2000).", "The quick quench leaves defects in some films, such as molecules of water, or silicon with under four anions."], "this_stack": {"electron_barrier_ev": 2.604, "hole_barrier_ev": 1.078, "r2scan_gap_at_one_k_point_ev": 1.887}, "mean_of_all_stacks": {"electron_barrier_ev": 2.546, "hole_barrier_ev": 1.136, "percent_with_a_gap": 100.0}, "partly_crystallised": false, "strongest_bragg_peak_of_the_cations": 0.259, "closest_pair_across_without_hydrogen": {"atoms": "S–O", "angstrom": 2.71}, "hydrogens_on_no_anion": 0, "oxygens_with_two_or_more_hydrogens": 0, "quench_ps": 14.7, "structure_from_learned_potential": {"lattice_angstrom": [[10.97, 0.0, 0.0], [-5.485, 9.5, 0.0], [0.0, 0.0, 23.854]], "sites_fractional": [["W", 0.16, 0.6664, 0.0549], ["S", 0.8251, 0.3311, 0.9896], ["S", 0.8261, 0.3312, 0.1209], ["W", 0.3263, 0.9978, 0.0552], ["S", 0.9903, 0.6632, 0.9906], ["S", 0.9926, 0.6649, 0.1201], ["W", 0.1584, 0.1651, 0.055], ["S", 0.8248, 0.8305, 0.9899], ["S", 0.8261, 0.8318, 0.1212], ["W", 0.3262, 0.4978, 0.0552], ["S", 0.992, 0.164, 0.9894], ["S", 0.992, 0.1645, 0.1204], ["W", 0.4929, 0.8314, 0.0563], ["S", 0.1591, 0.4984, 0.9897], ["S", 0.1583, 0.4992, 0.1188], ["W", 0.4917, 0.3311, 0.0552], ["S", 0.1585, 0.9977, 0.9901], ["S", 0.1579, 0.9972, 0.1195], ["W", 0.6586, 0.6646, 0.056], ["S", 0.3252, 0.3312, 0.9894], ["S", 0.3248, 0.3306, 0.1203], ["W", 0.8251, 0.9975, 0.0553], ["S", 0.4924, 0.6649, 0.9903], ["S", 0.491, 0.6637, 0.1218], ["W", 0.6589, 0.1643, 0.0554], ["S", 0.3278, 0.8319, 0.9905], ["S", 0.3251, 0.8318, 0.1212], ["W", 0.824, 0.4964, 0.0556], ["S", 0.4922, 0.1644, 0.9897], ["S", 0.4916, 0.1647, 0.1208], ["W", 0.9905, 0.8306, 0.055], ["S", 0.6588, 0.4985, 0.99], ["S", 0.6578, 0.497, 0.1212], ["W", 0.9911, 0.3301, 0.0548], ["S", 0.6583, 0.9972, 0.9899], ["S", 0.6597, 0.9988, 0.1212], ["O", 0.6326, 0.6407, 0.3247], ["Mg", 0.3874, 0.4705, 0.4048], ["Sc", 0.6746, 0.071, 0.326], ["O", 0.0342, 0.5907, 0.6839], ["O", 0.99, 0.76, 0.4753], ["Mg", 0.1476, 0.2412, 0.6655], ["Sc", 0.1387, 0.2378, 0.5191], ["O", 0.7043, 0.777, 0.6606], ["O", 0.4535, 0.2029, 0.4429], ["Mg", 0.0189, 0.6658, 0.2882], ["Sc", 0.8828, 0.9644, 0.649], ["Sc", 0.984, 0.7072, 0.6307], ["Sc", 0.421, 0.8248, 0.4112], ["O", 0.626, 0.3768, 0.5319], ["Sc", 0.7971, 0.5899, 0.5177], ["O", 0.5475, 0.8382, 0.331], ["O", 0.4928, 0.8172, 0.7976], ["Mg", 0.0338, 0.4627, 0.6076], ["Sc", 0.1748, 0.9127, 0.8259], ["Mg", 0.4582, 0.2233, 0.6884], ["Mg", 0.6745, 0.5725, 0.8052], ["O", 0.1278, 0.8716, 0.3049], ["O", 0.569, 0.1101, 0.6726], ["Sc", 0.3563, 0.4545, 0.7667], ["O", 0.0387, 0.1113, 0.5929], ["O", 0.2639, 0.1457, 0.6636], ["Mg", 0.3758, 0.0484, 0.5019], ["O", 0.7524, 0.7611, 0.5171], ["O", 0.2852, 0.9301, 0.7524], ["O", 0.8188, 0.0452, 0.3726], ["O", 0.9803, 0.3574, 0.4047], ["O", 0.2396, 0.7376, 0.363], ["O", 0.5907, 0.8994, 0.4578], ["Sc", 0.1016, 0.7979, 0.3945], ["O", 0.2638, 0.1407, 0.5199], ["Mg", 0.0916, 0.417, 0.7297], ["O", 0.6642, 0.4084, 0.3348], ["O", 0.0307, 0.713, 0.7855], ["O", 0.6725, 0.1865, 0.3942], ["O", 0.7708, 0.2237, 0.5071], ["O", 0.847, 0.621, 0.2426], ["O", 0.5935, 0.365, 0.6421], ["O", 0.8527, 0.1172, 0.8319], ["Mg", 0.903, 0.7997, 0.7557], ["Sc", 0.4941, 0.9765, 0.7437], ["O", 0.2143, 0.6398, 0.5792], ["O", 0.4611, 0.4725, 0.2472], ["Sc", 0.7875, 0.1701, 0.6935], ["Sc", 0.3399, 0.616, 0.6434], ["O", 0.7259, 0.7703, 0.7921], ["O", 0.7711, 0.5952, 0.7297], ["Sc", 0.2857, 0.5672, 0.5181], ["Sc", 0.8474, 0.3984, 0.3539], ["Mg", 0.7523, 0.0821, 0.4469], ["Mg", 0.735, 0.8473, 0.346], ["O", 0.7291, 0.9927, 0.6013], ["O", 0.5558, 0.5097, 0.4463], ["Mg", 0.6506, 0.5139, 0.2709], ["Mg", 0.5932, 0.7713, 0.7264], ["O", 0.2244, 0.3012, 0.4376], ["Sc", 0.6551, 0.261, 0.5928], ["O", 0.9495, 0.1241, 0.6998], ["O", 0.4021, 0.8059, 0.6796], ["O", 0.3222, 0.1869, 0.3372], ["Mg", 0.6548, 0.2792, 0.4649], ["O", 0.3345, 0.4223, 0.5441], ["Mg", 0.2027, 0.7207, 0.7352], ["O", 0.6808, 0.9809, 0.7326], ["O", 0.4716, 0.7254, 0.5762], ["O", 0.285, 0.8795, 0.4589], ["Mg", 0.3087, 0.0225, 0.281], ["O", 0.1719, 0.2961, 0.7548], ["Mg", 0.2565, 0.1465, 0.418], ["Mg", 0.7042, 0.9309, 0.8148], ["Sc", 0.4488, 0.3557, 0.5035], ["O", 0.9432, 0.0997, 0.48], ["Sc", 0.6458, 0.558, 0.6643], ["O", 0.9319, 0.6311, 0.362], ["Mg", 0.1671, 0.9996, 0.7171], ["O", 0.0576, 0.983, 0.7865], ["O", 0.0818, 0.2105, 0.3195], ["Sc", 0.0588, 0.015, 0.3134], ["Mg", 0.6666, 0.7856, 0.5808], ["Sc", 0.2803, 0.3175, 0.2793], ["O", 0.2136, 0.1133, 0.2414], ["Sc", 0.9493, 0.421, 0.4825], ["Mg", 0.0048, 0.1308, 0.7847], ["O", 0.1382, 0.856, 0.5841], ["O", 0.4672, 0.5668, 0.698], ["O", 0.8046, 0.4675, 0.4458], ["O", 0.1417, 0.5887, 0.4646], ["O", 0.734, 0.4238, 0.822], ["O", 0.2527, 0.5782, 0.7635], ["Mg", 0.6045, 0.7219, 0.4592], ["Mg", 0.002, 0.3141, 0.2763], ["O", 0.3287, 0.1146, 0.8601], ["O", 0.7745, 0.7745, 0.4115], ["O", 0.1674, 0.8154, 0.894], ["Sc", 0.5174, 0.22, 0.3578], ["O", 0.4842, 0.4769, 0.8412], ["O", 0.8902, 0.3346, 0.75], ["O", 0.4938, 0.0678, 0.5641], ["Sc", 0.1647, 0.5374, 0.3758], ["Mg", 0.8731, 0.167, 0.5601], ["Sc", 0.4743, 0.6405, 0.2919], ["Sc", 0.5162, 0.2705, 0.8221], ["O", 0.4896, 0.0682, 0.306], ["Mg", 0.1851, 0.0483, 0.5929], ["Mg", 0.0136, 0.1949, 0.398], ["O", 0.9924, 0.8688, 0.6785], ["O", 0.0587, 0.3628, 0.5373], ["O", 0.3102, 0.4927, 0.3349], ["O", 0.3911, 0.6349, 0.4394], ["Mg", 0.7802, 0.2444, 0.8195], ["O", 0.9513, 0.5566, 0.5525], ["O", 0.7894, 0.6319, 0.6023], ["O", 0.1536, 0.3505, 0.2256], ["O", 0.4621, 0.3294, 0.7553], ["O", 0.5795, 0.138, 0.7987], ["O", 0.8077, 0.2481, 0.2913], ["Sc", 0.9151, 0.8956, 0.464], ["O", 0.04, 0.4985, 0.3063], ["O", 0.8664, 0.897, 0.2805], ["O", 0.8435, 0.285, 0.6219], ["Sc", 0.8919, 0.5236, 0.7567], ["O", 0.0754, 0.9836, 0.3993], ["O", 0.164, 0.4244, 0.6539], ["Sc", 0.5169, 0.9318, 0.6102], ["Sc", 0.1372, 0.7359, 0.52], ["Mg", 0.7333, 0.5813, 0.3887], ["H", 0.8544, 0.8138, 0.2612], ["H", 0.1751, 0.0914, 0.2041], ["H", 0.8579, 0.6194, 0.2026], ["H", 0.1887, 0.4182, 0.1959], ["H", 0.3281, 0.1026, 0.9002], ["H", 0.1088, 0.7153, 0.8971], ["H", 0.4741, 0.5122, 0.8769], ["H", 0.4033, 0.7323, 0.8048]]}, "structure_after_r2scan": {"lattice_angstrom": [[10.97, 0.0, 0.0], [-5.485, 9.5, 0.0], [0.0, 0.0, 23.854]], "sites_fractional": [["W", 0.1694, 0.6527, 0.0473], ["S", 0.8348, 0.3173, 0.9821], ["S", 0.836, 0.3173, 0.1142], ["W", 0.3355, 0.9838, 0.0481], ["S", 0.0, 0.6496, 0.9824], ["S", 0.0025, 0.6512, 0.1136], ["W", 0.1683, 0.1514, 0.0483], ["S", 0.8347, 0.8171, 0.982], ["S", 0.8354, 0.818, 0.114], ["W", 0.3358, 0.4842, 0.048], ["S", 0.0022, 0.1507, 0.9818], ["S", 0.0013, 0.1509, 0.1139], ["W", 0.5025, 0.8179, 0.0488], ["S", 0.1691, 0.4847, 0.9818], ["S", 0.1686, 0.4862, 0.1121], ["W", 0.5012, 0.3176, 0.0485], ["S", 0.168, 0.9844, 0.9828], ["S", 0.1678, 0.9831, 0.1135], ["W", 0.6687, 0.6509, 0.0484], ["S", 0.335, 0.3173, 0.9822], ["S", 0.3348, 0.3178, 0.1143], ["W", 0.8357, 0.9844, 0.0479], ["S", 0.5026, 0.6516, 0.9825], ["S", 0.5018, 0.6505, 0.1144], ["W", 0.6692, 0.1509, 0.0484], ["S", 0.3381, 0.8187, 0.9826], ["S", 0.3351, 0.8176, 0.1143], ["W", 0.8347, 0.4834, 0.0484], ["S", 0.503, 0.1516, 0.9828], ["S", 0.502, 0.1508, 0.1142], ["W", 0.001, 0.817, 0.0478], ["S", 0.6682, 0.484, 0.9826], ["S", 0.668, 0.4838, 0.1143], ["W", 0.0016, 0.3171, 0.0476], ["S", 0.6684, 0.9839, 0.9824], ["S", 0.6699, 0.9848, 0.1143], ["O", 0.6224, 0.6378, 0.3285], ["Mg", 0.3846, 0.4728, 0.406], ["Sc", 0.671, 0.0726, 0.3276], ["O", 0.0322, 0.5984, 0.6874], ["O", 0.9851, 0.7626, 0.4768], ["Mg", 0.1446, 0.247, 0.6677], ["Sc", 0.1349, 0.2402, 0.5206], ["O", 0.703, 0.7823, 0.6657], ["O", 0.4498, 0.2055, 0.4447], ["Mg", 0.0141, 0.6677, 0.2898], ["Sc", 0.8787, 0.9711, 0.6524], ["Sc", 0.9778, 0.711, 0.6333], ["Sc", 0.4157, 0.8289, 0.4119], ["O", 0.6226, 0.3799, 0.5342], ["Sc", 0.7923, 0.594, 0.5199], ["O", 0.5425, 0.8401, 0.3314], ["O", 0.4914, 0.826, 0.8017], ["Mg", 0.0315, 0.4676, 0.609], ["Sc", 0.1723, 0.9167, 0.827], ["Mg", 0.4563, 0.2289, 0.6898], ["Mg", 0.6744, 0.5806, 0.8093], ["O", 0.1214, 0.8737, 0.3064], ["O", 0.5677, 0.1141, 0.6747], ["Sc", 0.3538, 0.4607, 0.7696], ["O", 0.0352, 0.1169, 0.5954], ["O", 0.2617, 0.1518, 0.6653], ["Mg", 0.3725, 0.0513, 0.5042], ["O", 0.7492, 0.7656, 0.5184], ["O", 0.2823, 0.9354, 0.7542], ["O", 0.8165, 0.0469, 0.3735], ["O", 0.9769, 0.3608, 0.406], ["O", 0.2343, 0.7401, 0.3641], ["O", 0.5865, 0.9024, 0.4572], ["Sc", 0.0958, 0.7987, 0.3969], ["O", 0.2596, 0.1432, 0.5221], ["Mg", 0.0902, 0.4236, 0.7323], ["O", 0.6604, 0.4097, 0.3357], ["O", 0.0285, 0.7205, 0.79], ["O", 0.671, 0.1913, 0.3954], ["O", 0.7686, 0.2276, 0.5092], ["O", 0.8413, 0.6229, 0.2431], ["O", 0.5946, 0.371, 0.6448], ["O", 0.8509, 0.1236, 0.8363], ["Mg", 0.8999, 0.8064, 0.7582], ["Sc", 0.4926, 0.9832, 0.746], ["O", 0.2128, 0.6449, 0.5803], ["O", 0.4559, 0.4778, 0.2469], ["Sc", 0.7852, 0.1782, 0.697], ["Sc", 0.3389, 0.6207, 0.6445], ["O", 0.7244, 0.7766, 0.7958], ["O", 0.7697, 0.6005, 0.7334], ["Sc", 0.2769, 0.5668, 0.5189], ["Sc", 0.844, 0.4004, 0.3545], ["Mg", 0.7498, 0.0853, 0.4485], ["Mg", 0.7287, 0.8472, 0.3477], ["O", 0.7282, 0.9955, 0.6038], ["O", 0.5516, 0.5127, 0.4488], ["Mg", 0.6447, 0.5169, 0.2736], ["Mg", 0.5871, 0.7769, 0.7291], ["O", 0.2207, 0.3031, 0.4387], ["Sc", 0.6538, 0.2651, 0.5947], ["O", 0.9471, 0.1319, 0.703], ["O", 0.4022, 0.8097, 0.6827], ["O", 0.3197, 0.1916, 0.3381], ["Mg", 0.6517, 0.2824, 0.467], ["O", 0.3295, 0.4248, 0.545], ["Mg", 0.204, 0.7264, 0.7368], ["O", 0.6792, 0.9867, 0.7356], ["O", 0.4726, 0.7287, 0.5797], ["O", 0.2803, 0.8831, 0.4604], ["Mg", 0.3031, 0.0255, 0.2845], ["O", 0.1703, 0.3017, 0.7575], ["Mg", 0.2524, 0.1483, 0.4192], ["Mg", 0.7023, 0.9374, 0.8175], ["Sc", 0.4448, 0.3578, 0.5054], ["O", 0.9401, 0.103, 0.4815], ["Sc", 0.6418, 0.5622, 0.6688], ["O", 0.9276, 0.6311, 0.3633], ["Mg", 0.1648, 0.0066, 0.7191], ["O", 0.057, 0.9905, 0.7894], ["O", 0.0778, 0.2117, 0.3198], ["Sc", 0.0494, 0.0142, 0.3149], ["Mg", 0.6672, 0.783, 0.5849], ["Sc", 0.276, 0.3186, 0.2808], ["O", 0.2097, 0.114, 0.2417], ["Sc", 0.9446, 0.4251, 0.4841], ["Mg", 0.0027, 0.1377, 0.7878], ["O", 0.1319, 0.8587, 0.5864], ["O", 0.4635, 0.5713, 0.7008], ["O", 0.7996, 0.4708, 0.4477], ["O", 0.1357, 0.594, 0.4657], ["O", 0.7321, 0.4309, 0.8262], ["O", 0.2497, 0.5834, 0.7676], ["Mg", 0.5998, 0.725, 0.4611], ["Mg", 0.999, 0.3159, 0.2769], ["O", 0.333, 0.115, 0.8621], ["O", 0.7707, 0.7759, 0.4128], ["O", 0.1842, 0.8137, 0.893], ["Sc", 0.5146, 0.2223, 0.36], ["O", 0.4821, 0.4822, 0.8437], ["O", 0.8894, 0.3423, 0.7536], ["O", 0.4928, 0.0708, 0.566], ["Sc", 0.1613, 0.5405, 0.3777], ["Mg", 0.8707, 0.1702, 0.5623], ["Sc", 0.4682, 0.6427, 0.2947], ["Sc", 0.5163, 0.2783, 0.8233], ["O", 0.4834, 0.0676, 0.3091], ["Mg", 0.1796, 0.0513, 0.5951], ["Mg", 0.0111, 0.1982, 0.3992], ["O", 0.99, 0.8752, 0.6812], ["O", 0.0577, 0.3692, 0.5381], ["O", 0.304, 0.4919, 0.3359], ["O", 0.3834, 0.6362, 0.4395], ["Mg", 0.7795, 0.2514, 0.8225], ["O", 0.9464, 0.5608, 0.5551], ["O", 0.7828, 0.6401, 0.6047], ["O", 0.1462, 0.3453, 0.2236], ["O", 0.4616, 0.3364, 0.7568], ["O", 0.5812, 0.1471, 0.7999], ["O", 0.8038, 0.2485, 0.2916], ["Sc", 0.9103, 0.8985, 0.4653], ["O", 0.0373, 0.5005, 0.3065], ["O", 0.8583, 0.8922, 0.2812], ["O", 0.842, 0.2892, 0.6244], ["Sc", 0.8921, 0.5316, 0.7605], ["O", 0.0708, 0.986, 0.4003], ["O", 0.1616, 0.4308, 0.6563], ["Sc", 0.518, 0.9354, 0.6126], ["Sc", 0.1327, 0.7401, 0.522], ["Mg", 0.7292, 0.5822, 0.3914], ["H", 0.8496, 0.8085, 0.2631], ["H", 0.1685, 0.0957, 0.2049], ["H", 0.8507, 0.6216, 0.2031], ["H", 0.1926, 0.4241, 0.1987], ["H", 0.3595, 0.0822, 0.8949], ["H", 0.1385, 0.7142, 0.8857], ["H", 0.4705, 0.518, 0.879], ["H", 0.4027, 0.7427, 0.8112]]}, "definitions": "The barrier for holes is the channel's valence edge less the insulator's, and that for electrons is the insulator's conduction edge less the channel's. By our own rule, the glass's valence edge passes over one filled level for every 20 anions, which in oxides usually puts it 0.2 to 0.7 eV under the highest, and with nitrogen can put it further. Its conduction edge passes over up to as many empty levels that are spread over fewer than ten atoms.", "run_times": ["r²SCAN and HSE06 on the channel in our DFT code, 2 runs (3 to 12 atoms): 22 to 28 s each on 16 vCPUs (AMD EPYC, Intel Xeon).", "melt, quench and vibrations of the glass with PET-MAD, 6 runs (117 atoms): 1,901 to 2,045 s each on 4 vCPUs (AMD EPYC).", "r²SCAN relaxation of the glass in our DFT code, 6 runs (117 atoms): 92 to 457 s each on 16 vCPUs (AMD EPYC, Intel Xeon).", "levels of the glass in our DFT code, once with HSE06 and twice with dielectric-dependent PBE0, 6 runs (117 atoms): 309 to 605 s each on 16 vCPUs (AMD EPYC, Intel Xeon).", "melt and quench of the film with PET-MAD, 16 runs (138 atoms): 1,009 to 2,768 s each on 4 vCPUs (AMD EPYC, Intel Xeon).", "relaxation of the sheet on the film with PET-MAD and D3, 16 runs (174 atoms): 418 to 771 s each on 4 vCPUs (AMD EPYC).", "r²SCAN+rVV10 relaxation of the stack in our DFT code, 16 runs (174 atoms): 67 to 212 s each on 16 vCPUs (AMD EPYC, Intel Xeon)."]}